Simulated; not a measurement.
{"material": "TiAl(101) on ZrO₂(001) (tetragonal zirconia structure)", "family": "metal films on oxides and halides", "design": {"metal": "TiAl(101)", "substrate": "t-ZrO2(001)"}, "interface": "TiAl(101) on ZrO₂(001) (tetragonal zirconia structure)", "metal_structure": "L1₀", "model": "A clean film on a clean face, at 0 K. It is strained to a common cell with at least six of its atoms to a layer, and never to a smaller one or a multiple of that, even where the two lattices match, so it usually meets the face at many different sites. The work of adhesion is the work to part them, or twice the metal's surface energy if that is less. The contact angle follows from it by the Young–Dupré equation.", "method": "r²SCAN+rVV10 with PAW at 450 eV, in the DFT code. The learned potential PET-MAD searched for the face's reconstruction and the film's placing, and DFT relaxed the lowest that it found, with the ceramic's lower half held and the film's outer layers rigid. There is no dipole correction. Each material's crystal and surface energy, and an insulator's band edges, were calculated once beforehand, and aren't among this design's timed runs.", "check_against_measurements": {"summary": "The work of adhesion was compared with published wetting, mostly read at second hand (Harding 1970, Ogino 1973, Li 1992, Gladkikh 2015, and others). Nearly all is of liquid drops, whose works were divided by 0.78, the median ratio of the liquids' measured tensions to the calculated surface energies. On 46 pairs, changes were 0.73 J/m² off, against 0.84 for predicting none, but changes of substrate alone were no better than predicting none, and Fe, Co and Ni on silica came out about 1 J/m² too low. So the least change is supported only for a change of metal. A single contact angle, fitted to all pairs, does better, at 0.60. Pairs that reacted in the laboratory were left out, though some are allowed here, such as Ti on MgO. The angle was not scored, and the height and the barrier are unchecked. Three pairs that were found later, on Y₂O₃ and BaTiO₃, were missed by 0.4 to 0.6 J/m², and leave those figures nearly as they are. Only 16 of the listed crystals were compared, so the rest are unchecked, as are films of Sb, Bi and compounds.", "properties": {"work of adhesion": {"bar": "missed, with an error in a change of 0.73 J/m² where at most 0.45 was allowed, and 73% of signs right where 80% were needed", "least_change_taken_as_resolved": "0.8 J/m²"}}, "failed": {"a work of adhesion's change between two substrates": "an error in a change of 0.68 J/m², against a bar of 0.45 and 0.60 for predicting no change"}}, "known_limit": "The work to part is the strained film's, while the metal's surface energy is the unstrained one. The contact angle, the cap on the work of adhesion and any interface energy therefore mix the two, and may be biased where the strain changes the film's area by over 5%, as it does in this cell. The size of that bias wasn't calculated.", "warnings": ["A barrier below about 1 eV may be no barrier at all, since r²SCAN's Fermi level stops near its own conduction edge, which lies up to 0.8 eV below HSE06's.", "The film is perfectly ordered, and none of its elements is let gather at a face. Its contact angle is only formal."], "work_of_adhesion_J_per_m2": 1.98, "work_to_part_J_per_m2": 1.98, "work_to_part_before_sides_relax_J_per_m2": 4.02, "work_to_part_by_PET_MAD_J_per_m2": 1.65, "given_back_as_sides_relax_J_per_m2": {"film": 0.21, "ceramic": 1.82}, "contact_angle_degrees": 92, "metal_surface_energy_J_per_m2": 2.05, "ceramic_surface_energy_mean_of_both_faces_J_per_m2": 1.67, "first_layer_above_highest_ceramic_atom_angstrom": 1.3, "first_layer_to_nearest_ceramic_atom": {"Al–O": {"least_angstrom": 1.88, "mean_angstrom": 2.46, "film_atoms": 6, "film_atoms_near_the_least": 3, "near_means_within_angstrom": 0.35}, "Al–Zr": {"least_angstrom": 2.83, "mean_angstrom": 3.04, "film_atoms": 6, "film_atoms_near_the_least": 4, "near_means_within_angstrom": 0.35}, "Ti–O": {"least_angstrom": 2.08, "mean_angstrom": 2.13, "film_atoms": 6, "film_atoms_near_the_least": 6, "near_means_within_angstrom": 0.35}, "Ti–Zr": {"least_angstrom": 2.89, "mean_angstrom": 3.06, "film_atoms": 6, "film_atoms_near_the_least": 5, "near_means_within_angstrom": 0.35}}, "in_the_top_angstrom_of_a_cell_of_the_bare_face": "1 O and 1 Zr", "area_angstrom2": 77.5, "film_principal_strains": [-0.0042, -0.0631], "angle_as_laid_between_film_shortest_in_plane_bond_and_face_shortest_repeat_degrees": 26.6, "k_mesh": [3, 3, 1], "electron_barrier_with_HSE06_edges_eV": 0.91, "ceramic_HSE06_gap_on_its_mesh_eV": 5.71, "barrier_range_over_the_middle_atoms_eV": 0.84, "barrier_definition": "The bulk's HSE06 conduction edge, lined up on the electrostatic potential at the slab's middle atoms, less the slab's r²SCAN+rVV10 Fermi level. The range is the span of those atoms' line-ups. That span is between single sites of a thin, relaxed slab, and isn't the mean's error. In 173 test designs the innermost atoms alone moved the mean by at most about 0.25 eV.", "bulk_HSE06_and_r2SCAN_edges_seconds_on_16_CPUs": 43, "crystals": ["TiAl is indexed in P4/mmm, with a = 2.806 Å, c = 4.057 Å, as DFT relaxed it. It started from the Materials Project's entry mp-1953, which PET-MAD relaxed first."], "structure_relaxed_by_PET_MAD": {"cell_angstrom": [[3.593, 7.187, 0.0], [-7.187, 7.187, 0.0], [0.0, 0.0, 29.492]], "elements": ["O", "O", "O", "O", "O", "O", "Zr", "Zr", "Zr", "Zr", "Zr", "Zr", "O", "O", "O", "O", "O", "O", "O", "O", "O", "O", "O", "O", "Zr", "Zr", "Zr", "Zr", "Zr", "Zr", "O", "O", "O", "O", "O", "O", "O", "O", "O", "O", "O", "O", "Zr", "Zr", "Zr", "Zr", "Zr", "Zr", "O", "O", "O", "O", "O", "O", "O", "O", "O", "O", "O", "O", "Zr", "Zr", "Zr", "Zr", "Zr", "Zr", "O", "O", "O", "O", "O", "O", "Ti", "Ti", "Ti", "Ti", "Ti", "Ti", "Al", "Al", "Al", "Al", "Al", "Al", "Ti", "Ti", "Ti", "Ti", "Ti", "Ti", "Al", "Al", "Al", "Al", "Al", "Al", "Ti", "Ti", "Ti", "Ti", "Ti", "Ti", "Al", "Al", "Al", "Al", "Al", "Al", "Ti", "Ti", "Ti", "Ti", "Ti", "Ti", "Al", "Al", "Al", "Al", "Al", "Al"], "positions_angstrom": [[-1.832, 3.592, 5.5], [-1.832, 7.185, 5.5], [-1.832, 10.779, 5.5], [-5.426, 7.185, 5.5], [1.761, 3.592, 5.5], [1.761, 7.185, 5.5], [-0.037, 10.779, 6.444], [-3.631, 7.185, 6.444], [-3.631, 10.779, 6.444], [3.556, 7.185, 6.444], [-0.037, 3.592, 6.444], [-0.037, 7.185, 6.444], [-3.624, 5.389, 7.387], [-3.624, 8.982, 7.387], [-3.624, 12.576, 7.387], [-0.031, 1.795, 7.387], [-0.031, 5.389, 7.387], [-0.031, 8.982, 7.387], [-1.818, 3.592, 8.101], [-1.818, 7.186, 8.101], [-1.818, 10.779, 8.101], [-5.412, 7.186, 8.101], [1.775, 3.592, 8.101], [1.775, 7.186, 8.101], [-1.796, 5.389, 9.085], [-1.796, 8.983, 9.085], [-5.389, 5.389, 9.085], [-5.389, 8.983, 9.085], [1.798, 5.389, 9.085], [-1.796, 1.796, 9.085], [-3.594, 5.39, 10.118], [-3.594, 8.984, 10.118], [-3.594, 12.577, 10.118], [0.0, 1.797, 10.118], [-0.0, 5.39, 10.118], [0.0, 8.984, 10.118], [-1.793, 3.587, 10.677], [-1.801, 7.16, 10.74], [-1.834, 10.827, 10.771], [-5.375, 7.195, 10.622], [1.783, 3.6, 10.74], [1.78, 7.198, 10.768], [0.032, 10.77, 11.66], [-3.586, 7.148, 11.72], [-3.608, 10.827, 11.748], [-3.535, 14.343, 11.583], [-0.022, 3.59, 11.699], [-0.013, 7.229, 11.727], [-3.563, 5.298, 12.738], [-3.757, 9.029, 12.806], [-3.895, 12.693, 12.807], [-0.132, 1.695, 12.748], [-0.216, 5.395, 12.786], [-0.431, 9.027, 12.625], [-1.889, 3.432, 13.289], [-2.119, 7.215, 13.42], [-2.121, 10.916, 13.469], [-5.356, 7.052, 13.103], [1.517, 3.603, 13.316], [1.326, 7.293, 13.521], [-1.949, 5.3, 14.198], [-1.812, 9.051, 14.218], [-2.196, 12.707, 14.424], [-5.58, 8.874, 14.026], [1.52, 5.421, 14.276], [1.946, 8.957, 14.51], [-3.597, 5.408, 15.532], [-4.59, 9.24, 15.743], [-3.962, 11.983, 15.325], [0.285, 0.327, 15.101], [-0.632, 6.5, 15.607], [-0.016, 9.432, 15.188], [-0.699, 8.418, 16.927], [0.431, 10.827, 16.779], [-3.768, 13.321, 16.9], [1.561, 13.26, 17.041], [-2.568, 15.633, 16.913], [-1.354, 18.117, 16.925], [0.187, 15.663, 17.008], [-2.222, 10.807, 17.194], [-6.508, 13.239, 17.021], [-1.108, 13.215, 17.082], [-5.232, 15.646, 17.307], [-4.064, 18.007, 16.679], [-3.682, 10.013, 19.363], [-2.489, 12.405, 19.386], [-6.667, 14.782, 19.392], [-1.236, 14.79, 19.311], [-5.473, 17.228, 19.375], [-4.251, 19.567, 19.305], [1.445, 14.796, 19.338], [-0.954, 9.986, 19.318], [-5.149, 12.409, 19.31], [0.224, 12.374, 19.302], [-3.927, 14.788, 19.355], [-2.769, 17.191, 19.248], [-2.306, 9.161, 21.684], [-1.108, 11.556, 21.684], [-5.3, 13.952, 21.684], [0.09, 13.952, 21.684], [-4.102, 16.348, 21.684], [-2.904, 18.743, 21.684], [2.785, 13.952, 21.684], [0.39, 9.161, 21.684], [-3.803, 11.556, 21.684], [1.587, 11.556, 21.684], [-2.605, 13.952, 21.684], [-1.407, 16.348, 21.684], [-0.949, 8.385, 23.992], [0.249, 10.781, 23.992], [-3.943, 13.177, 23.992], [1.447, 13.177, 23.992], [-2.746, 15.572, 23.992], [-1.548, 17.968, 23.992], [-0.05, 15.572, 23.992], [-2.446, 10.781, 23.992], [-6.638, 13.177, 23.992], [-1.248, 13.177, 23.992], [-5.441, 15.572, 23.992], [-4.243, 17.968, 23.992]]}, "structure_relaxed_by_DFT": {"cell_angstrom": [[3.593, 7.187, 0.0], [-7.187, 7.187, 0.0], [0.0, 0.0, 29.492]], "elements": ["O", "O", "O", "O", "O", "O", "Zr", "Zr", "Zr", "Zr", "Zr", "Zr", "O", "O", "O", "O", "O", "O", "O", "O", "O", "O", "O", "O", "Zr", "Zr", "Zr", "Zr", "Zr", "Zr", "O", "O", "O", "O", "O", "O", "O", "O", "O", "O", "O", "O", "Zr", "Zr", "Zr", "Zr", "Zr", "Zr", "O", "O", "O", "O", "O", "O", "O", "O", "O", "O", "O", "O", "Zr", "Zr", "Zr", "Zr", "Zr", "Zr", "O", "O", "O", "O", "O", "O", "Ti", "Ti", "Ti", "Ti", "Ti", "Ti", "Al", "Al", "Al", "Al", "Al", "Al", "Ti", "Ti", "Ti", "Ti", "Ti", "Ti", "Al", "Al", "Al", "Al", "Al", "Al", "Ti", "Ti", "Ti", "Ti", "Ti", "Ti", "Al", "Al", "Al", "Al", "Al", "Al", "Ti", "Ti", "Ti", "Ti", "Ti", "Ti", "Al", "Al", "Al", "Al", "Al", "Al"], "positions_angstrom": [[-1.832, 3.592, 5.5], [-1.832, 7.185, 5.5], [-1.832, 10.779, 5.5], [-5.426, 7.185, 5.5], [1.761, 3.592, 5.5], [1.761, 7.185, 5.5], [-0.037, 10.779, 6.444], [-3.631, 7.185, 6.444], [-3.631, 10.779, 6.444], [3.556, 7.185, 6.444], [-0.037, 3.592, 6.444], [-0.037, 7.185, 6.444], [-3.624, 5.389, 7.387], [-3.624, 8.982, 7.387], [-3.624, 12.576, 7.387], [-0.031, 1.795, 7.387], [-0.031, 5.389, 7.387], [-0.031, 8.982, 7.387], [-1.818, 3.592, 8.101], [-1.818, 7.186, 8.101], [-1.818, 10.779, 8.101], [-5.412, 7.186, 8.101], [1.775, 3.592, 8.101], [1.775, 7.186, 8.101], [-1.796, 5.389, 9.085], [-1.796, 8.983, 9.085], [-5.389, 5.389, 9.085], [-5.389, 8.983, 9.085], [1.798, 5.389, 9.085], [-1.796, 1.796, 9.085], [-3.594, 5.39, 10.118], [-3.594, 8.984, 10.118], [-3.594, 12.577, 10.118], [0.0, 1.797, 10.118], [0.0, 5.39, 10.118], [0.0, 8.984, 10.118], [-1.802, 3.588, 10.66], [-1.789, 7.175, 10.703], [-1.832, 10.832, 10.724], [-5.383, 7.195, 10.624], [1.785, 3.601, 10.687], [1.78, 7.201, 10.74], [0.014, 10.795, 11.68], [-3.569, 7.18, 11.735], [-3.619, 10.881, 11.762], [-3.549, 14.368, 11.617], [-0.02, 3.616, 11.69], [-0.02, 7.263, 11.762], [-3.478, 5.346, 12.676], [-3.704, 9.065, 12.778], [-3.827, 12.717, 12.771], [-0.069, 1.742, 12.727], [-0.199, 5.403, 12.752], [-0.403, 9.056, 12.621], [-1.862, 3.442, 13.301], [-2.028, 7.25, 13.396], [-2.022, 10.952, 13.406], [-5.284, 7.085, 13.133], [1.614, 3.657, 13.235], [1.41, 7.318, 13.485], [-1.936, 5.307, 14.2], [-1.784, 9.102, 14.237], [-2.202, 12.713, 14.447], [-5.522, 8.932, 13.996], [1.443, 5.455, 14.306], [2.063, 8.983, 14.552], [-3.623, 5.389, 15.46], [-4.484, 9.177, 15.681], [-4.005, 12.028, 15.266], [0.311, 0.401, 15.063], [-0.471, 6.251, 15.503], [0.03, 9.312, 15.207], [-0.708, 8.436, 16.957], [0.454, 10.795, 16.776], [-3.728, 13.324, 16.863], [1.603, 13.215, 16.994], [-2.535, 15.603, 16.907], [-1.336, 18.082, 16.884], [0.223, 15.619, 17.004], [-2.204, 10.782, 17.177], [-6.478, 13.208, 17.027], [-1.079, 13.154, 17.049], [-5.204, 15.588, 17.32], [-4.063, 17.936, 16.814], [-3.66, 9.951, 19.316], [-2.486, 12.363, 19.391], [-6.663, 14.749, 19.399], [-1.217, 14.725, 19.259], [-5.481, 17.185, 19.406], [-4.235, 19.52, 19.262], [1.461, 14.734, 19.313], [-0.952, 9.955, 19.308], [-5.137, 12.361, 19.278], [0.235, 12.336, 19.274], [-3.915, 14.752, 19.34], [-2.763, 17.151, 19.222], [-2.292, 9.111, 21.66], [-1.094, 11.507, 21.66], [-5.286, 13.902, 21.66], [0.104, 13.902, 21.66], [-4.089, 16.298, 21.66], [-2.891, 18.694, 21.66], [2.799, 13.902, 21.66], [0.403, 9.111, 21.66], [-3.789, 11.507, 21.66], [1.601, 11.507, 21.66], [-2.591, 13.902, 21.66], [-1.394, 16.298, 21.66], [-0.935, 8.336, 23.968], [0.263, 10.731, 23.968], [-3.93, 13.127, 23.968], [1.46, 13.127, 23.968], [-2.732, 15.523, 23.968], [-1.534, 17.918, 23.968], [-0.037, 15.523, 23.968], [-2.432, 10.731, 23.968], [-6.625, 13.127, 23.968], [-1.235, 13.127, 23.968], [-5.427, 15.523, 23.968], [-4.229, 17.918, 23.968]]}, "notes_on_the_results": {"warnings": ["The ceramic's top, from which the height is taken, is at its highest O, and 0.34 Å above the bare face's. Of the atoms in its outer 1 Å, 3 of 6 O have risen by 0.13 to 0.36 Å, 1 of 6 Zr has risen by 0.15 Å, 2 of 6 O have sunk by 0.12 to 0.28 Å and 3 of 6 Zr have sunk by 0.16 to 0.39 Å. The rest have kept their heights within 0.1 Å."]}, "run_times": ["search of a film's placings with PET-MAD (120 atoms): 147 s on 16 vCPUs (AMD EPYC).", "r²SCAN+rVV10 relaxation of a slab, 5 runs (48 to 120 atoms): 44 to 495 s each on 16 vCPUs (AMD EPYC, Intel Xeon).", "r²SCAN+rVV10 levels of a slab (120 atoms): 45 s on 16 vCPUs (Intel Xeon)."]}